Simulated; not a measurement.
{"step": "CH3CHCH2* → CH3CHCH* + H*", "face": "hexagonal MoSi₂(10-11)", "about": "Part of a network of reactions for the thermal atomic layer deposition of MoSi2 on itself. The slab was cut from the crystal at rev-vdW-DF2's lattice (a = 4.612, c = 6.600 Å), and is 6.8 Å thick, with its lowest 45% of atoms held and Si outermost. In rev-vdW-DF2 it had the lowest surface energy, by only 0.7%, of 24 endings of 6 low-index faces that aren't polar, each in its smallest cell, at chemical potentials midway between those of the film's equilibria with its two neighbouring solids. In rev-vdW-DF2's tests of this slab with Cl, CO and an adatom, a finer k-mesh than the energies' moved an energy of adsorption by up to 0.02 eV (1.5%), a wider cell (where the site was the same) by 0.02 eV (1.3%), and more held layers by 0.03 eV (2.0%), where the percentages are of those energies' mean size. The solid MoSi2 of a cycle's reactions is the usual form, against which this one's static energy is +0.028 eV an atom in rev-vdW-DF2. The film is taken to be this form of the crystal, though it may grow in another, or be amorphous.", "method": "Plane-wave PAW DFT in our DFT code. rev-vdW-DF2 made the structures and vibrations, from starts that learned potentials proposed, and r²SCAN+rVV10, optB88-vdW and RPBE are single points on those structures. optB88-vdW is close kin to rev-vdW-DF2, so their agreement shows little, and RPBE has no dispersion, so it binds large fragments too weakly. A star marks what is adsorbed. Each fragment is alone in its cell on a clean face, where a film that grows is crowded and rough. Energies are electronic, with no zero-point energy unless they say so. The slab is Mo18Si42, with its lowest 27 atoms held, in a cell of 1.07 nm² by 22.5 Å, with a dipole correction. Its k-mesh is 2×2 shifted for structures and 3×3 for energies, which are extrapolated from a Gaussian smearing of 0.2 eV. Each energy had a search for lower electronic states. rev-vdW-DF2's also tested for a magnet, and the other methods have spin only where it found one. Wavenumbers are with the slab held still, so by the reduced mass the stretch of a bond to one of its atoms is too low, by up to about half where that atom is much the lighter. Reactants and products are each at their lowest found, and apart, from runs that aren't among those timed here. Free molecules and solids were relaxed in rev-vdW-DF2 too, in cells and meshes of their own, and each method has one cutoff for them and the slab. Atoms count as bonded within 1.22 times the sum of their covalent radii plus 0.1 Å, and hollows of different stacking aren't told apart.", "search": "The learned potential PET-MAD began 18 scans and 40 guesses with the bonds half made, and refined the lowest, which it also tried at 24 other places. Another learned potential climbed from 32 copies of the lowest tops. DFT tried 1 of the lowest paths, and a lower one may exist. Moves between sites and conformers are taken to be faster than the step. One calculator jumped between all these structures, which is the likely cause of any warning on its trajectory's energy.", "known_errors": ["Against 15 barriers of small molecules on Ru, Rh, Ir and NiAl, derived from measurements (three are those of functionals that match molecular beams, one of them RPBE), the mean absolute error was 0.41 eV (46% of the mean size) in rev-vdW-DF2, 0.50 (55%) in r²SCAN+rVV10, 0.35 (39%) in optB88-vdW and 0.16 (18%) in RPBE. On average rev-vdW-DF2 put the 7 from the gas 0.56 eV (77%) too low, the 5 splittings on the surface 0.29 eV (31%) too low and the 3 recombinations 0.28 eV (22%) too high. In rev-vdW-DF2, 29 differences between them of over 0.2 eV (0.87 on average) were 58% off, and 86% had the right sign. So rev-vdW-DF2 missed our pass mark (0.2 eV and 25%, with differences under 50% off and 85% right in sign). RPBE met it. Trends between faces are barely tested. No measured case had a halogen, a precursor or a large ligand, or was on Mo or a silicide.", "A random 162 steps were searched again on PET-MAD alone, about three times as hard and from another seed. In rev-vdW-DF2 its top was over 0.1 eV lower (about 14% of a typical barrier) in 24, and that much higher in 11. Only 10 of the lower ones were converged saddles that lead to the products, and those were at most 0.5 eV lower.", "As a test of the program alone, VASP made r²SCAN+rVV10 single points on the same structures for 1099 steps of smaller fragments without spin. Its barriers differed from our DFT code's by a mean 0.004 eV (0.6% of their mean size), and by at most 0.03."], "outcome": "The top is a saddle that was converged on DFT's forces, with a negative curvature along its mode. DFT relaxations from its two sides gave the structures before and after it. Those could stop at 0.05 eV/Å, so either may be a shelf and no true minimum.", "top_above_the_reactants_eV": {"rev-vdW-DF2": 0.73, "r²SCAN+rVV10": 0.81, "optB88-vdW": 0.79, "RPBE": 1.0, "range": "0.27 eV, 32% of their mean size (0.08 eV without RPBE)"}, "top_above_the_free_molecule_eV": {"rev-vdW-DF2": -0.67, "r²SCAN+rVV10": -0.82, "optB88-vdW": -0.58, "RPBE": 0.3, "range": "1.12 eV, 189% of their mean size (0.24 eV without RPBE)", "signs": "differ, but only by RPBE's"}, "reaction_energy_eV": {"rev-vdW-DF2": 0.09, "r²SCAN+rVV10": 0.09, "optB88-vdW": 0.09, "RPBE": 0.39, "range": "0.30 eV, 182% of their mean size (0.00 eV without RPBE)", "signs": "agree"}, "rates": {"about": "By transition-state theory, at kT/h over the highest in free energy of the top and the two sides, with no tunnelling, diffusion or count of equivalent paths. Where two fragments meet, a constant is per site, and is to be multiplied by both coverages. The adsorbate's atoms vibrate harmonically on a rigid slab, with imaginary modes and those under 50 cm⁻¹ raised to that, which understates the entropy of what is loosely bound.", "°C": [200, 300, 400], "forward": {"rev-vdW-DF2_zero_point_change_to_the_top_eV": -0.16, "rev-vdW-DF2_prefactor_over_the_top_at_300_°C_per_s": "2.9e+12", "log10_rate_constant_per_s": {"rev-vdW-DF2": [6.4, 7.5, 8.2], "r²SCAN+rVV10": [5.5, 6.7, 7.6], "optB88-vdW": [5.7, 6.9, 7.8], "RPBE": [3.5, 5.1, 6.2], "range": [2.9, 2.4, 2.0], "range_without_RPBE": [0.9, 0.8, 0.6]}}, "backward": {"rev-vdW-DF2_zero_point_change_to_the_top_eV": -0.04, "rev-vdW-DF2_prefactor_over_the_top_at_300_°C_per_s": "3.2e+12", "log10_rate_constant_per_s": {"rev-vdW-DF2": [6.1, 7.2, 8.0], "r²SCAN+rVV10": [5.2, 6.5, 7.4], "optB88-vdW": [5.4, 6.7, 7.6], "RPBE": [6.4, 7.5, 8.3], "range": [1.2, 1.0, 0.9], "range_without_RPBE": [0.9, 0.7, 0.6]}}, "from_the_gas": {"about": "Of an ideal gas that is trapped at every collision, and then either leaves or takes this step, on 15 sites a nm².", "collisions_per_site_and_s_at_10_Pa": [12000.0, 11000.0, 10000.0], "log10_chance_per_collision": {"rev-vdW-DF2": [0.0, 0.0, -0.1], "r²SCAN+rVV10": [0.0, 0.0, 0.0], "optB88-vdW": [0.0, -0.1, -0.5], "RPBE": [-7.7, -7.2, -6.8], "range": [7.7, 7.2, 6.8], "range_without_RPBE": [0.0, 0.1, 0.5]}}}, "in_rev-vdW-DF2": {"apart": {"CH3CHCH2*": "C to 1 Si (×2)", "CH3CHCH*": "C to 1 Mo and 1 Si; C to 1 Mo", "H*": "H to 1 Mo and 1 Si"}, "along_the_path": {"before": {"eV_against_the_top_on_the_structures_mesh": -0.37, "parting_C1–H2_Å": 1.16, "bonded": "C to 1 Mo and 1 Si; H to 1 Mo; C to 1 Si"}, "top": {"eV_against_the_top_on_the_structures_mesh": 0.0, "parting_C1–H2_Å": 1.61, "bonded": "C to 1 Mo and 1 Si; H to 1 Mo; C to 1 Si"}, "after": {"eV_against_the_top_on_the_structures_mesh": -0.48, "parting_C1–H2_Å": 2.49, "bonded": "C to 1 Mo and 1 Si; H to 1 Mo and 1 Si; C to 1 Si"}}, "at_the_top": {"bonds_to_the_slab_Å": {"C1–Si(s)": [1.91], "C1–Mo(s)": [2.36], "H2–Mo(s)": [1.83], "C4–Si(s)": [1.93]}, "own_bonds_Å": {"C1–H3": 1.1, "C1–C4": 1.53, "C4–H5": 1.1, "C4–C6": 1.53, "C6–H7": 1.1, "C6–H8": 1.1, "C6–H9": 1.1}, "bader_charge_e": -1.48, "bader_charges_e": {"C1": -0.86, "H2": -0.13, "H3": 0.04, "C4": -0.56, "H5": 0.01, "C6": 0.02, "H7": -0.0, "H8": 0.0, "H9": -0.0}, "work_function_eV": {"clean": 5.07, "with_it": 4.6}, "d_band_centre_of_the_bonded_atoms_when_clean_eV": -0.1, "largest_move_of_a_slab_atom_Å": 0.24, "wavenumbers_cm-1": "1038i 86 188 249 295 305 400 535 608 651 881 928 972 1013 1042 1091 1158 1251 1350 1430 1433 1583 2910 2917 2928 2970 2993", "structure_Å": "C1 0.00 0.00 0.91; H2 -1.13 -1.08 0.55; H3 -0.67 0.19 1.77; C4 1.26 -0.79 1.29; H5 2.05 -0.13 1.68; C6 0.96 -1.90 2.29; H7 0.53 -1.47 3.21; H8 1.87 -2.45 2.57; H9 0.24 -2.63 1.89; Mo(s) -0.80 -0.67 -1.21; Si(s) 0.34 1.68 0.07; Si(s) 1.69 -1.42 -0.49"}}, "notes": ["No barrier was sought between the gas and its adsorbed state."], "run_times": ["a search for a fragment's poses with the learned potential PET-MAD (69 atoms): 312 s on 16 vCPUs (AMD EPYC).", "a search for a step's saddles with the learned potential PET-MAD (69 atoms): 678 s on 16 vCPUs (AMD EPYC).", "rev-vdW-DF2 search for a saddle and its ends in our DFT code, with the learned potential PET-MAD choosing the steps (69 atoms): 167 s on 16 vCPUs (AMD EPYC).", "rev-vdW-DF2 relaxation of a slab in our DFT code (60 atoms): 35 s on 16 vCPUs (Intel Xeon).", "rev-vdW-DF2 single point on a slab in our DFT code, with a search for lower electronic states, 3 runs (60 to 69 atoms): 17 to 243 s each on 16 vCPUs (AMD EPYC, Intel Xeon).", "r²SCAN+rVV10 single point on a slab in our DFT code, with a search for lower electronic states, 2 runs (60 to 69 atoms): 61 to 131 s each on 16 vCPUs (AMD EPYC).", "optB88-vdW single point on a slab in our DFT code, with a search for lower electronic states, 2 runs (60 to 69 atoms): 47 to 101 s each on 16 vCPUs (Intel Xeon).", "RPBE single point on a slab in our DFT code, with a search for lower electronic states, 2 runs (60 to 69 atoms): 20 to 34 s each on 16 vCPUs (AMD EPYC, Intel Xeon).", "searches for saddles and their ends with a learned potential, and not DFT (69 atoms): 17 s on one shared H100.", "rev-vdW-DF2 force constants of an adsorbate by finite differences in our DFT code, 2 runs (69 atoms): 616 to 679 s each on 16 vCPUs (Intel Xeon)."]}